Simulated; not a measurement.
{"formula": "KMoO2(AsO4)", "space_group": "Pnma", "property": "refractive index and optical absorption", "method": {"name": "r²SCAN by independent particles, moved to HSE06's gap, without excitons, local fields, phonons or spin–orbit coupling", "program": "dft", "known_error": "In our tests on 54 crystals with direct gaps over 1.2 eV, it missed the refractive index measured below the gap by 3% on average, while Abbe numbers were about a quarter too high, and absorption near the edge was often only half the measured."}, "notes": ["The onsets share the error of HSE06's gap. In our tests on 35 oxides of early transition metals to which it gave over 4 eV, HSE06's gap was always wider than the measured one, mostly an edge of absorption, by 1.0 eV on average.", "Coordinates of k are in the reciprocal axes of the conventional cell.", "The remaining notes are on the crystal's structure and ground state.", "In a wide-gap oxide of Ti, V, Nb, Ta, Mo or W, the gap in r²SCAN is typically 0 to 15% below the measured edge of absorption, by our tests."], "structure": {"cell": {"a": 10.782, "b": 6.646, "c": 6.959}, "sites": [["K", "4a", 0, 0, 0], ["Mo", "4c", 0.1602, 0.25, 0.4542], ["As", "4c", 0.3459, 0.25, 0.0418], ["O", "4c", 0.0901, 0.25, 0.6749], ["O", "4c", 0.2062, 0.25, 0.1499], ["O", "4c", 0.3126, 0.25, 0.5161], ["O", "4c", 0.4715, 0.25, 0.1847], ["O", "8d", 0.1488, 0.5432, 0.3972]], "relaxed_in": "r²SCAN", "starting_structure": "a measured one from the Crystallography Open Database"}, "values": {"refractive_index_at_long_wavelengths": 1.92, "electronic_permittivity": 3.7, "refractive_index_at_589_nm": 1.97, "refractive_index_at_589_nm_by_polarisation": {"along a": 2.05, "along b": 1.92, "along c": 1.94}, "birefringence_at_long_wavelengths": 0.121, "birefringence_at_589_nm": 0.127, "abbe_number": 27, "onset_of_direct_absorption_at_1_per_μm_eV": 4.49, "onset_above_band_gap_eV": 0.21, "onset_of_direct_absorption_at_10_per_μm_eV": 4.76, "direct_absorption_at_589_nm_per_μm": 0, "efficiency_of_an_ideal_solar_cell_0.5_μm_thick_by_direct_absorption_percent": 0.0}, "ground_state": {"method": "r²SCAN", "program": "dft", "energy_above_hull_meV_per_atom": 0, "magnetic_order": "none"}, "notes_on_the_results": {"notes": ["Every transition is moved up by 1.22 eV, which makes the least direct gap 4.46 eV, as in HSE06. The band gap in HSE06 is 4.28 eV, and without phonons nothing is absorbed between the two.", "The transition across r²SCAN's least direct gap, at a point near k = (0, 0.29, 0.08), is weak: its Kane energy 2|p|²/m is 0.03 eV, as a mean over polarisations (0.10 along a, 0.00 along b and 0.00 along c). The first transition at that point whose mean Kane energy is 1 eV or more lies 1.26 eV higher.", "The polarisations' onsets lie close together: their spread, from where one reaches 1 per μm to where all do, is 0.05 eV.", "Up to 11 eV, the mean ε₂, smoothed by 0.1 eV, has peaks of 6.1 at 5.9 eV and 4.1 at 9.5 eV."]}, "run_times": {"this_property": ["HSE06 single point with band energies (36 atoms, 18 k-points, bands at 8 k-points): 47 s on 16 vCPUs (AMD EPYC).", "r²SCAN single point with independent-particle optics (36 atoms, 36 k-points, 18-point k-mesh for the optics, 275 bands, k·p interpolation between the k-points): 2.2 min on 4 vCPUs (AMD EPYC).", "r²SCAN single point with independent-particle optics (36 atoms, 36 k-points, 1 k-point for the optics, 76 empty bands): 52 s on 4 vCPUs (AMD EPYC).", "Together these used 25 vCPU-minutes."]}}